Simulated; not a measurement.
{"formula": "Li2MnO2F", "space_group": "P-1", "property": "relaxed structure and formation energy", "method": {"name": "r²SCAN+U (U = 1.7 eV on Mn)", "program": "dft", "known_error": "On oxides and halides with a U in our tests, it missed measured formation enthalpies by 0.03 eV per atom and volumes by 1% on average. Its competing phases and elements may have used any of our builds. Put on one zero, their energies agreed within 0.13 meV per atom in nine of ten, but about one magnetic run in fifty ended in another state."}, "notes": ["The hull is built from a list of measured and predicted phases of these elements, in the same method. Most of those were relaxed by a learned potential and then loosely by DFT, which in a few left the potential's cell as it was.", "The energies of the metals with a U, and of O₂, F₂ and Cl₂, each have a shift that is fitted to measured formation enthalpies.", "In our tests on fluorides of Cr and Co, the method favoured the metal's higher valence by about 0.2 eV per metal atom, which bears on the energy above the hull.", "A label such as Li1 counts that element's sites, in the structure's order.", "The crystal's structure is within 0.1 Å of space group C2/m.", "The formation energy is relative to bcc Li, Mn's fitted energy, O₂'s fitted energy and F₂'s fitted energy.", "The relaxed crystal is itself among the listed phases, one from the Materials Project.", "Its gap is called direct or indirect in the zone of the magnetic cell, which is twice as large as the crystal's primitive cell and folds its bands.", "In our tests on oxides, the gap in r²SCAN with a U missed measured ones by 0.5 eV on average, and was about as often too wide as too narrow.", "r²SCAN+U can choose the wrong magnetic order, or give one to a crystal that really has none."], "caution": "Some of these results are doubtful; see the notes after them.", "values": {"formation_energy_eV_per_atom": -2.492, "energy_above_hull_meV_per_atom": 20, "band_gap_eV": 1.93, "gap_is_direct": false, "least_direct_gap_eV": 1.98, "density_g_per_cm3": 3.74, "volume_Å3_per_atom": 8.88, "magnetic_order": "antiferromagnetic", "kind_of_order_is_decided_in_this_method": true, "net_moment_μB_per_formula_unit": 0.0, "dimensions_of_bonding": 3, "is_polar": false, "nearest_neighbours_Å": {"Mn–O": 1.92, "Li–F": 1.98, "Li–O": 2.1}, "neighbours": {"Li1": "6 F (2 at 1.99, 2 at 2.00 and 2 at 2.15 Å) [LiF₆ octahedron, angles 87 to 93°]", "Li2": "6 O (2 at 2.10, 2 at 2.11 and 2 at 2.20 Å) [LiO₆ octahedron, angles 84 to 96°]", "Li3": "3 F (2 at 1.98 and 1 at 2.18 Å) and 3 O (1 at 2.11, 1 at 2.12 and 1 at 2.19 Å) [LiF₃O₃ octahedron, uneven bonds, angles 84 to 93°]", "Mn": "6 O (2 at 1.92, 2 at 1.93 and 2 at 2.28 Å) [MnO₆ octahedron, uneven bonds, angles 86 to 94°]", "O1 and O2": "3 Mn (2 at 1.92 to 1.93 and 1 at 2.28 Å) and 3 Li at 2.10 to 2.20 Å", "F": "6 Li at 1.98 to 2.18 Å"}, "shortest_distances_of_other_pairs_Å": {"Li–Li": 2.8, "Mn–Mn": 2.82, "Li–Mn": 2.87}, "lowest_mixture_of_other_formulas": [{"formula": "LiMnO2", "space_group": "P2_1/c", "share_of_atoms": 0.667, "formation_energy_eV_per_atom": -2.177, "structure_is_by_analogy": true}, {"formula": "LiF", "space_group": "Fm-3m", "share_of_atoms": 0.333, "formation_energy_eV_per_atom": -3.182, "structure_is_from": "the Materials Project"}], "energy_above_that_mixture_meV_per_atom": 20}, "structure": {"cell": {"a": 2.817, "b": 3.003, "c": 14.272, "alpha": 85.93, "beta": 89.85, "gamma": 62.27}, "sites": [["Li", "1a", 0, 0, 0], ["Li", "1b", 0, 0, 0.5], ["Li", "2i", 0.3401, 0.3167, 0.1595], ["Mn", "2i", 0.3274, 0.3454, 0.6701], ["O", "2i", 0.0292, 0.9413, 0.2506], ["O", "2i", 0.3163, 0.3674, 0.4091], ["F", "2i", 0.3267, 0.3477, 0.9203]], "relaxed_in": "r²SCAN+U (U = 1.7 eV on Mn)", "before_relaxation": {"source": "a calculated one from the Materials Project", "space_group": "P-1", "cell": {"a": 2.872, "b": 3.04, "c": 14.553, "alpha": 86.67, "beta": 89.92, "gamma": 62.09}, "sites": [["Li", "1a", 0, 0, 0], ["Li", "1b", 0, 0, 0.5], ["Li", "2i", 0.3275, 0.3153, 0.1606], ["Mn", "2i", 0.3385, 0.3418, 0.6696], ["O", "2i", 0.0174, 0.9439, 0.2516], ["O", "2i", 0.3057, 0.3723, 0.4091], ["F", "2i", 0.3346, 0.3458, 0.9198]]}}, "notes_on_the_results": {"notes": ["DFT reaches this structure both by itself and after a learned potential has taken the relaxation's first steps. No distortion of lower symmetry was looked for, except any that an order of spins or orbitals brings, so the crystal may be unstable against one.", "Through its 6 F, Li1 shares edges with 12 Li, and corners with 6 Li (Li–F–Li 179 to 180°). Through its 6 O, Li2 shares edges with 6 Li and 6 Mn, and corners with 6 Mn. Through its 3 O and 3 F, Li3 shares edges with 9 Li and 3 Mn, and corners with 3 Li (Li–F–Li 179 to 180°) and 3 Mn. Through its 6 O, Mn shares edges with 6 Li and 6 Mn, and corners with 6 Li.", "The LiMnO₂ in the mixture lies 10 meV per atom below a measured form, which is in space group Pmmn (COD 4001898).", "Another structure of this formula, one from the Materials Project in space group C2, lies 10 meV per atom above the crystal.", "Occupations of the d shells' natural orbitals, out of 1 for each spin, with U = 1.7 eV on Mn: Mn, majority 1.00 × 3, 0.98, 0.46 and minority 0.26, 0.15, 0.10, 0.08 × 2.", "The electrons with a U may settle in several states, and this is the lowest that a search found in this cell."]}, "run_times": {"relaxation_and_ground_state": ["r²SCAN+U single point, 18 runs (spin-polarised): from 6 s (12 atoms, 60 k-points, light settings) to 14 s (24 atoms, 49 k-points, light settings) on 4 vCPUs (AMD EPYC), summing to 3.0 min.", "r²SCAN+U single point, 9 runs (spin-polarised): from 5 s (24 atoms, 30 k-points, light settings) to 22 s (24 atoms, 240 k-points) on 16 vCPUs, summing to 1.7 min.", "r²SCAN+U search for the lowest filling of the orbitals, 3 runs (spin-polarised, light settings): from 13 s to 38 s (both of those: 12 atoms, 25 k-points) on 4 vCPUs (AMD EPYC), summing to 65 s.", "r²SCAN+U relaxation, 4 runs (spin-polarised): from 12 s (12 atoms, 70 k-points, 6 steps) to 16 s (24 atoms, 48 k-points, 7 steps) on 16 vCPUs (AMD EPYC), summing to 58 s.", "r²SCAN+U single point with band energies, 3 runs (24 atoms, 240 k-points, spin-polarised): from 14 s (bands at 15 k-points) to 37 s (bands at 126 k-points) on 16 vCPUs (AMD EPYC), summing to 74 s.", "Together these used 78 vCPU-minutes."]}}